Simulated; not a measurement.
{"formula": "HfS2", "space_group": "R-3m", "property": "Seebeck coefficient against doping and temperature", "of": {"carriers": "holes"}, "method": {"name": "Boltzmann equation at a constant relaxation time, on r²SCAN's bands with spin–orbit coupling and without rVV10", "program": "The DFT code and BoltzTraP2 26.3.1"}, "notes": ["BoltzTraP2 interpolated the bands from 421 k-points that symmetry leaves distinct, and misses further points near the edges by about 1 meV.", "Each mass is that of one parabolic band with as many holes and the same conductivity or Seebeck coefficient. Those are of the holes alone, and count the undoped crystal's own among them.", "The values without an axis are for grains of all orientations side by side.", "While one sign of carrier conducts, the coefficient depends on how the relaxation time changes with energy, and not on its length. The second set of values has scattering in proportion to the density of states, which in doped crystals missed measurements by more, nearly always falling short, and sometimes had the wrong sign.", "The highest power factor is sought among the dopings of 10¹⁷ to 10²¹ per cm³ that give the coefficient the carriers' own sign, and leave the Fermi level within 0.5 eV of the gap.", "Doping only moves the Fermi level in the static crystal's bands, which is crude at 10²¹ per cm³. Phonon drag and polarons are left out, and whether the crystal can be so doped or so heated isn't calculated.", "The remaining notes are on the crystal's structure and ground state.", "The gap in r²SCAN+rVV10 is typically 20 to 30% too narrow, by our tests."], "caution": "Some of these results are doubtful; see the notes after them.", "values": {"net_doping_per_cm3": [1e+18, 1e+19, 1e+20, 1e+21], "seebeck_coefficient_microvolt_per_K": {"300 K": [615, 416, 219, 57], "600 K": [682, 484, 287, 107], "900 K": [695, 529, 332, 146]}, "seebeck_coefficient_with_scattering_by_density_of_states_microvolt_per_K": {"300 K": [606, 407, 210, 37], "600 K": [661, 462, 264, 77], "900 K": [648, 497, 299, 109]}, "seebeck_coefficient_by_axis_microvolt_per_K": {"a": {"300 K": [646, 448, 250, 75], "600 K": [719, 521, 322, 132], "900 K": [710, 563, 365, 171]}, "c": {"300 K": [599, 401, 202, 35], "600 K": [654, 456, 258, 74], "900 K": [679, 492, 295, 106]}}, "conductivity_over_relaxation_time_1e18_per_ohm_m_s": {"300 K": [0.031, 0.31, 3.1, 30], "600 K": [0.03, 0.3, 3.0, 29], "900 K": [0.03, 0.29, 2.9, 28]}, "conductivity_over_relaxation_time_by_axis_1e18_per_ohm_m_s": {"a": {"300 K": [0.015, 0.15, 1.6, 24], "600 K": [0.02, 0.2, 2.0, 25], "900 K": [0.024, 0.23, 2.3, 26]}, "c": {"300 K": [0.062, 0.62, 6.0, 41], "600 K": [0.051, 0.51, 5.0, 37], "900 K": [0.044, 0.43, 4.2, 33]}}, "undoped_seebeck_coefficient_microvolt_per_K": {"600 K": -329, "900 K": -222}, "undoped_seebeck_coefficient_with_scattering_by_density_of_states_microvolt_per_K": {"600 K": -602, "900 K": -368}, "undoped_seebeck_coefficient_by_axis_microvolt_per_K": {"a": {"600 K": -653, "900 K": -399}, "c": {"600 K": 339, "900 K": 208}}, "undoped_conductivity_over_relaxation_time_1e18_per_ohm_m_s": {"600 K": 7.8e-05, "900 K": 0.0082}, "undoped_conductivity_over_relaxation_time_by_axis_1e18_per_ohm_m_s": {"a": {"600 K": 7.9e-05, "900 K": 0.0087}, "c": {"600 K": 7.6e-05, "900 K": 0.0072}}, "undoped_carriers_of_each_sign_per_cm3": {"600 K": 950000000000000.0, "900 K": 1e+17}, "fermi_level_below_the_valence_band_top_eV": {"300 K": [-0.13, -0.07, 0.0, 0.14], "600 K": [-0.3, -0.18, -0.06, 0.13], "900 K": [-0.49, -0.31, -0.12, 0.11]}, "conductivity_mass_in_electron_masses": {"300 K": [0.91, 0.91, 0.92, 0.95], "600 K": [0.93, 0.93, 0.93, 0.96], "900 K": [0.96, 0.96, 0.96, 0.99]}, "seebeck_mass_in_electron_masses": {"300 K": [2.6, 2.5, 2.4, 1.9], "600 K": [2.2, 2.2, 2.1, 2.0], "900 K": [2.0, 2.0, 2.0, 2.0]}, "highest_power_factor_over_relaxation_time_1e10_W_per_m_K2_s": {"300 K": 16, "600 K": 36, "900 K": 61}, "doping_at_that_power_factor_per_cm3": {"300 K": 2e+20, "600 K": 5e+20, "900 K": 1e+21}, "seebeck_coefficient_at_that_power_factor_microvolt_per_K": {"300 K": 164, "600 K": 152, "900 K": 149}, "gap_of_these_bands_eV": 1.27}, "structure": {"cell": {"a": 3.633, "c": 18.021}, "sites": [["Hf", "3a", 0, 0, 0], ["S", "6c", 0, 0, 0.2536]], "relaxed_in": "r²SCAN+rVV10", "starting_structure": "a calculated one from the Alexandria database"}, "ground_state": {"method": "r²SCAN+rVV10", "program": "dft", "energy_above_hull_meV_per_atom": 7, "magnetic_order": "none"}, "notes_on_the_results": {"notes": ["The undoped crystal's own electrons and holes change the coefficient by 10 μV/K or more up to 10¹⁸ per cm³ at 900 K, and the second set's often at heavier doping and lower temperature too. Those values hang on the gap, and on giving electrons and holes the same relaxation time. r²SCAN usually makes a gap too narrow. HSE06 gives these bands a gap of 1.75 eV.", "The bands have a gap of 1.27 eV, against a gap of 1.28 eV without spin–orbit coupling.", "Within 0.3 eV of their top, the valence bands have maxima at a point near k = (0.06, 0.06, 0) (one valley), at Γ (one valley, 0.02 eV lower) and at Γ (one valley, 0.19 eV lower). Here k is in the reciprocal axes of the conventional cell. Valleys with a barrier of under 15 meV between them count as one.", "The undoped values hang on the gap, and the coefficient above all on the assumption that electrons and holes have the same relaxation time. At 600 K they hold only for a perfect crystal, since a real one's defects can outnumber so few carriers. At 600 K the coefficient can be tens of μV/K off, since the sums count no state over 18 kT from the Fermi level. At 300 K the gap is too wide for the sums to give them.", "The remaining notes are on the crystal's structure and ground state.", "The crystal lies 7 meV per atom above another structure of this formula, in space group P-3m1."], "on_the_method": {"known_error": "In our only tests with gaps over 1 eV in r²SCAN, on three oxides and TiCoSb, whose gaps reach 2.2 eV, it fell short of all 14 measured coefficients, typically by a third."}}, "run_times": {"this_property": ["r²SCAN single point, 2 runs (3 atoms): 3 s (196 k-points) and 4 s (500 k-points) on 4 vCPUs (AMD EPYC).", "r²SCAN single point with band energies, 2 runs (3 atoms, 196 k-points): 5 s (bands at 16 k-points) and 6 s (bands at 99 k-points) on 4 vCPUs (AMD EPYC).", "r²SCAN+SOC single point with band energies (3 atoms, 196 k-points, bands at 58 k-points): 12 s on 4 vCPUs (AMD EPYC).", "r²SCAN+SOC single point with band energies, 2 runs (3 atoms, 196 k-points): 8 s (bands at 169 k-points) and 9 s (bands at 234 k-points) on 16 vCPUs (AMD EPYC).", "BoltzTraP2, band interpolation and Boltzmann transport (3 atoms, 5 bands, 421 irreducible k-points): 5 s on 4 vCPUs (AMD EPYC).", "BoltzTraP2, band interpolation and search for valleys (3 atoms, 5 bands, 421 irreducible k-points): 6 s on 4 vCPUs (AMD EPYC).", "Together these used 7.3 vCPU-minutes."]}}